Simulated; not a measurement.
{"formula": "Li2ScInS4", "space_group": "P2/m", "property": "refractive index and optical absorption", "method": {"name": "r²SCAN by independent particles, moved to HSE06's gap, without excitons, local fields, phonons or spin–orbit coupling", "program": "dft", "known_error": "In our tests on 54 crystals with direct gaps over 1.2 eV, it missed the refractive index measured below the gap by 3% on average, while Abbe numbers were about a quarter too high, and absorption near the edge was often only half the measured."}, "notes": ["The onsets share the error of HSE06's gap. In our tests on 150 semiconductors to which it gave 1 to 4 eV, HSE06 missed the measured gap by 0.3 eV on average, and was up to about 1 eV too narrow in ionic ones.", "Coordinates of k are in the reciprocal axes of the conventional cell.", "The remaining notes are on the crystal's structure and ground state.", "The gap in r²SCAN is typically 20 to 30% too narrow, by our tests."], "values": {"refractive_index_at_long_wavelengths": 2.48, "electronic_permittivity": 6.14, "refractive_index_at_589_nm": 2.65, "refractive_index_at_589_nm_by_polarisation": {"nearly perpendicular to the ab plane": 2.53, "at 8° from a": 2.7, "along b": 2.71}, "birefringence_at_long_wavelengths": 0.126, "birefringence_at_589_nm": 0.18, "abbe_number": null, "onset_of_direct_absorption_at_1_per_μm_eV": 2.88, "onset_above_band_gap_eV": 0.6, "onset_of_direct_absorption_at_10_per_μm_eV": 3.25, "direct_absorption_at_589_nm_per_μm": 0, "efficiency_of_an_ideal_solar_cell_0.5_μm_thick_by_direct_absorption_percent": 5.4}, "structure": {"cell": {"a": 6.454, "b": 3.719, "c": 6.512, "beta": 109.51}, "sites": [["Li", "1a", 0, 0, 0], ["Li", "1e", 0.5, 0.5, 0], ["Sc", "1f", 0, 0.5, 0.5], ["In", "1g", 0.5, 0, 0.5], ["S", "2m", 0.2409, 0, 0.7419], ["S", "2n", 0.2515, 0.5, 0.2583]], "relaxed_in": "r²SCAN", "starting_structure": "a calculated one from the Alexandria database"}, "ground_state": {"method": "r²SCAN", "program": "dft", "energy_above_hull_meV_per_atom": 38, "magnetic_order": "none"}, "notes_on_the_results": {"notes": ["Every transition is moved up by 0.52 eV, which makes the least direct gap 2.52 eV, as in HSE06. The band gap in HSE06 is 2.28 eV, and without phonons nothing is absorbed between the two.", "The transition across r²SCAN's least direct gap, at the zone-boundary point k = (0.5, 0.5, −0.5), is forbidden or nearly so: its Kane energy 2|p|²/m is under 0.01 eV. The first transition at that point whose mean Kane energy is 1 eV or more lies 1.29 eV higher.", "Direct absorption that is under 1 per μm, but can still matter in a thick piece, begins at the least direct gap of 2.52 eV.", "Some polarisation reaches 1 per μm at 2.85 eV, and at 2.94 eV all of them do, a spread of 0.09 eV. The first polarisation lies nearly perpendicular to the bc plane and the last along b, 90° apart.", "Up to 10 eV, the mean ε₂, smoothed by 0.1 eV, has peaks of 6.2 at 4.2 eV and 9.5 at 7.0 eV.", "The mean index rises by 0.1650 from 656 to 486 nm, for an Abbe number of 10.0, which doesn't count, since the crystal absorbs at or near those wavelengths.", "Sunlight (AM1.5G) offers 9.3 mA/cm² above the band gap of 2.28 eV, of which a film 500 nm thick on a mirror, with no reflection at its front, absorbs 3.0 by direct transitions. With only the radiative loss of a perfect absorber with that gap, a film's efficiency would be 5.4%."]}, "run_times": {"this_property": ["HSE06 single point with band energies (8 atoms, 54 k-points, bands at 8 k-points): 9 s on 16 vCPUs (Intel Xeon).", "r²SCAN single point with independent-particle optics (8 atoms, 120 k-points, 60-point k-mesh for the optics, 62 bands, k·p interpolation between the k-points): 23 s on 4 vCPUs (Intel Xeon).", "r²SCAN single point with independent-particle optics (8 atoms, 120 k-points, 1 k-point for the optics, 19 empty bands): 11 s on 4 vCPUs (Intel Xeon).", "Together these used 4.7 vCPU-minutes."]}}